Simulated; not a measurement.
{"formula": "Hf3N4", "space_group": "Fd-3m", "property": "Bader charges", "method": {"name": "r²SCAN, with Bader's analysis of the density", "program": "our DFT code", "known_error": "In our tests on over 100 crystals, our DFT code's and VASP's mean charges of an element differed by 0.01 e in the median, and by about 0.3 e at most, in perchlorates, where our DFT code's match a calculation with all the electrons."}, "notes": ["A Bader charge is not an oxidation state: in a salt it's usually smaller, and in an alloy it also counts how the atoms share the space.", "Our own script averages the atoms' charges, and gives any maximum of the density on a bond between two like atoms of a non-metal or metalloid to those atoms.", "The values leave out spin–orbit coupling.", "The remaining notes are on the crystal's structure and ground state.", "The gap in r²SCAN is typically 20 to 30% too narrow, by our tests."], "caution": "The crystal's structure or ground state is in some doubt; see the notes after the results.", "structure": {"origin_choice": 2, "cell": {"a": 9.042}, "sites": [["Hf", "8a", 0.125, 0.125, 0.125], ["Hf", "16d", 0.5, 0.5, 0.5], ["N", "32e", 0.2577, 0.2577, 0.2577]], "relaxed_in": "r²SCAN", "starting_structure": "a calculated one from the Alexandria database"}, "values": {"mean_charges_e": {"Hf": 2.44, "N": -1.83}, "mean_basin_volumes_Å3": {"Hf": 11.2, "N": 14.7}}, "ground_state": {"method": "r²SCAN", "program": "our DFT code", "energy_above_hull_meV_per_atom": 17, "magnetic_order": "none"}, "notes_on_the_results": {"notes": ["The remaining notes are on the crystal's structure and ground state.", "The crystal lies 17 meV per atom above another structure of this formula, one from OQMD in space group C2/m."]}, "run_times": {"this_property": ["Our DFT code, r²SCAN single point with Bader charges (14 atoms, 6×6×6 k-mesh): 16 s on 4 vCPUs (AMD EPYC)."]}}